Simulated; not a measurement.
{"property": "XPS core-level shifts at a defect", "host": "Hf₀.₅Zr₀.₅O₂ in hafnia's polar orthorhombic form, with Hf and Zr in alternate (001) planes", "formula": "HfZrO4", "space_group": "Pc", "defect": "an interstitial O", "symbol": "O_i(0)", "charge": 0, "series": ["Core-level shifts of the host's atoms around native defects in Hf₀.₅Zr₀.₅O₂ in hafnia's polar orthorhombic form, with Hf and Zr in alternate (001) planes"], "method": "Every value is calculated by DFT, and not measured, in the plane-wave PAW program VASP 6.6.1. The cell has 144 sites, on a lattice from r²SCAN in our DFT code, with one mean-value k-point, a cutoff of 410 eV and the PAW files Hf_sv_GW, O and Zr_sv. The start is the lowest state of this charge in an earlier search of many sites, shapes and spins, in r²SCAN and HSE06. Its relaxation is in the meta-GGA r²SCAN, as a closed shell. That state's bonds, charges and core levels are used to choose at most three atoms, within 5.5 Å of the defect. On that structure, r²SCAN, the screened hybrid HSE06 and the GGA PBEsol give each one's binding energy as the difference of two total energies (ΔSCF), without and with a whole core hole. Its electron leaves the cell, the valence electrons relax, and the atoms and the other core electrons are held. The hole has no spin, and there is no spin–orbit coupling. Such an energy holds a constant of the PAW file, so only its shift is given, from a reference in the same supercell. Our own code aligns each cell with the perfect one by its far atoms' core levels, and takes out the potential of a charged defect's images, as Kumagai and Oba's point charges (Phys. Rev. B 89, 195205) in the crystal's calculated static permittivity. Bader charges are from critic2, with the smooth valence density summed in the whole density's basins, so they can differ from all-electron ones. The warm-ups start from neutral atoms' density, which in a charged cell draws a harmless warning from VASP's mixer (BRMIX).", "definitions": "A positive shift is to a higher binding energy. It's that between two peaks of one sample, with one Fermi level, in the limit of few defects. A defect that moves the Fermi level also moves all the peaks together, which isn't counted. A charged defect's own potential is counted, with no screening by free carriers or by a nearby defect of the other sign. The initial-state part is from the Kohn–Sham core level in the ground state, and the screening part is the rest, which is negative where the electrons screen the hole better than at the reference. The final state is the one that an SCF with a closed shell reached, and there are no satellites, widths or intensities. Few atoms lie beside a dilute defect, so a shift doesn't show that its peak could be seen. A small v is a vacancy.", "lab_check": "This method missed its lab check, whose mark was a mean miss of 25%. On 36 shifts of a host's atom with one or two known bonds changed, r²SCAN's mean miss was 0.63 eV, or 56% of the measured shifts' mean size (59% in HSE06 and 52% in PBEsol). Of the 34 that were measured at 0.3 eV or more, it gave 33 the right sign and 1 almost no shift, but it gave the smaller shift of Si–H in silicon the wrong sign. All are lines of O, C, Si, Ge or As, so no metal's line was checked, and none was measured at a lone defect in a bulk crystal. They are of the same bond at a surface, at an interface or in a film, where its strain, screening and charge differ. Our shift was too large in 13 of the 14 where our defect was charged (mostly O–H), and too small in 15 of the 22 where it was neutral. On 6 shifts between two forms of a guest, mostly in heavily doped or implanted samples, r²SCAN's mean miss was 2.55 eV (89%), with every sign right. Most of that miss is from two shifts in SiO₂ between forms of opposite charge, which it made about 2.5 times too large.", "known_error": "In our tests in r²SCAN, a cell about twice as large moved 35 shifts at 16 charged defects by a mean 0.02 eV (1.5% of their mean size) and at most 0.08, and 12 shifts at 6 neutral ones by a mean 0.04 eV (6%) and at most 0.15, at a deep defect in silicon. A cutoff of 600 eV with harder PAW files for the light elements moved 20 shifts by a mean 0.01 eV (0.7%). Like atoms' core levels in the perfect cells differ by up to 0.04 eV, and mostly by under 0.01, so a shift of under 0.1 eV means little. Searching 61 defects again, with three times the random moves, found a lower state at 7 of their 183 stable charges (4%).", "lines": [{"line": "O 1s", "atom": "O1", "which": "part of the defect itself, on no site of O's own or sharing one", "neighbours_in_r²SCAN": "1 O at 1.46 Å, 2 Hf at 2.09 to 2.74 Å and 2 Zr at 2.17 to 2.84 Å", "Bader_charge_in_r²SCAN_e": -0.7, "against": "the mean line of O's sites in the perfect crystal", "shift_eV": {"r²SCAN": 2.1, "HSE06": 2.23, "PBEsol": 2.01}, "agreement_between_methods": "The three methods agree on the sign. They span 0.22 eV, or 10% of their mean size.", "parts_in_r²SCAN_eV": {"initial_state": 2.04, "screening": 0.06}, "alignment_and_images_included_in_r²SCAN_eV": 0.05, "reference_sites_in_r²SCAN": [{"share": 0.25, "neighbours": "2 Hf at 2.12 to 2.24 Å and 2 Zr at 2.15 to 2.26 Å", "Bader_charge_e": -1.34, "shift_from_the_mean_eV": 0.21}, {"share": 0.25, "neighbours": "2 Hf at 2.13 to 2.25 Å and 2 Zr at 2.13 to 2.26 Å", "Bader_charge_e": -1.34, "shift_from_the_mean_eV": 0.23}, {"share": 0.25, "neighbours": "2 Hf at 2.04 to 2.13 Å and 1 Zr at 2.17 Å", "Bader_charge_e": -1.32, "shift_from_the_mean_eV": -0.22}, {"share": 0.25, "neighbours": "2 Zr at 2.04 to 2.16 Å and 1 Hf at 2.13 Å", "Bader_charge_e": -1.32, "shift_from_the_mean_eV": -0.22}]}, {"line": "Zr 3d", "atom": "Zr4", "which": "the Zr whose bonds the defect changes most, or one of several such, which is on or near a site of its own, 2.2 Å from the nearest part of the defect", "neighbours_in_r²SCAN": "8 O at 2.08 to 2.36 Å", "Bader_charge_in_r²SCAN_e": 2.66, "against": "the line of Zr in the perfect crystal", "shift_eV": {"r²SCAN": -0.04, "HSE06": -0.03, "PBEsol": -0.06}, "agreement_between_methods": "The three methods agree that it's within 0.1 eV of zero. They span 0.03 eV.", "parts_in_r²SCAN_eV": {"initial_state": -0.03, "screening": -0.01}, "alignment_and_images_included_in_r²SCAN_eV": 0.05, "reference_sites_in_r²SCAN": [{"neighbours": "7 O at 2.04 to 2.26 Å", "Bader_charge_e": 2.67}]}, {"line": "O 1s", "atom": "O2", "which": "of the O at and around the defect, the one with the largest initial-state shift, which is bonded to the defect's own O", "neighbours_in_r²SCAN": "1 O at 1.46 Å, 2 Zr at 2.08 to 2.13 Å and 1 Hf at 2.73 Å", "Bader_charge_in_r²SCAN_e": -0.71, "against": "the line of O on the same kind of site in the perfect crystal", "shift_eV": {"r²SCAN": 2.47, "HSE06": 2.61, "PBEsol": 2.38}, "shift_from_the_mean_line_of_all_its_sites_eV": {"r²SCAN": 2.25, "HSE06": 2.37, "PBEsol": 2.16}, "agreement_between_methods": "The three methods agree on the sign. They span 0.23 eV, or 9% of their mean size.", "parts_in_r²SCAN_eV": {"initial_state": 2.37, "screening": 0.1}, "alignment_and_images_included_in_r²SCAN_eV": 0.05, "reference_sites_in_r²SCAN": [{"share": 0.25, "neighbours": "2 Hf at 2.12 to 2.24 Å and 2 Zr at 2.15 to 2.26 Å", "Bader_charge_e": -1.34, "shift_from_the_mean_eV": 0.21}, {"share": 0.25, "neighbours": "2 Hf at 2.13 to 2.25 Å and 2 Zr at 2.13 to 2.26 Å", "Bader_charge_e": -1.34, "shift_from_the_mean_eV": 0.23}, {"share": 0.25, "neighbours": "2 Hf at 2.04 to 2.13 Å and 1 Zr at 2.17 Å", "Bader_charge_e": -1.32, "shift_from_the_mean_eV": -0.22}, {"is_this_atom's": true, "share": 0.25, "neighbours": "2 Zr at 2.04 to 2.16 Å and 1 Hf at 2.13 Å", "Bader_charge_e": -1.32, "shift_from_the_mean_eV": -0.22}]}], "structure_in_r²SCAN": {"shape": "One O lies 0.76 Å from a 3-fold site of O, with 1 O at 1.46 Å, 2 Hf at 2.09 to 2.74 Å and 2 Zr at 2.17 to 2.84 Å. Of the host's other atoms, these have drawn together: O–Hf from 3.44 to 2.73 Å. Of the host's other atoms, these have drawn apart: Hf–O from 2.13 to 2.99 Å. The site of O that holds O and O is of kind 4 of 4, which has 2 Zr at 2.04 to 2.16 Å and 1 Hf at 2.13 Å in the perfect crystal.", "largest_force_eV_per_Å": 0.03, "triplet_above_the_closed_shell_at_this_structure_and_k_point_eV": 3.85, "nearest_and_most_shifted_atoms": {"columns": "atom, x, y and z (Å from the defect's middle), Bader charge (e), and initial-state shift (eV; Hf 4f, O 1s and Zr 3d) from its own site in the perfect crystal, or for one of the defect's own atoms from its reference", "rows": ["O1 0.000 0.000 0.000 -0.70 +2.04", "O2 0.098 -0.469 1.376 -0.71 +2.37", "Hf3 -0.463 -1.492 -1.381 +2.64 -0.11", "Zr4 -0.811 1.405 1.441 +2.66 -0.03", "O5 1.287 -0.384 -2.061 -1.31 -0.09", "O6 -1.401 0.210 -2.038 -1.30 -0.03", "O7 0.855 2.392 0.099 -1.32 -0.14", "O8 -2.555 0.346 0.671 -1.32 +0.02", "Hf9 2.135 1.262 -1.172 +2.67 +0.15", "O10 0.834 -2.619 0.034 -1.35 +0.11", "O11 2.666 0.291 0.635 -1.32 +0.11", "Zr12 1.996 -1.443 1.424 +2.66 -0.03", "O13 -1.782 -2.345 0.031 -1.34 +0.11", "O14 -1.831 2.699 0.063 -1.35 +0.01", "O15 0.599 2.284 -2.425 -1.34 +0.00", "Hf16 -3.049 1.298 -1.193 +2.66 +0.09", "O17 -2.028 -2.435 -2.499 -1.34 +0.16", "O18 -2.024 2.698 2.640 -1.34 +0.18", "Zr19 1.892 -1.399 -3.781 +2.67 -0.13", "O20 3.305 -2.417 2.652 -1.33 +0.18"]}, "primitive_cell_Å": ["0.0000 5.0511 0.0000", "-0.0077 0.0000 5.0781", "5.2654 0.0000 -0.0080"], "supercell_matrix": [[-2, 1, -1], [1, -2, -1], [-1, -2, 1]], "nearest_image_Å": 12.5}, "run_times": ["r²SCAN relaxation in VASP, with core levels and a triplet's single point (145 atoms): 1,077 s on 16 vCPUs (AMD EPYC).", "r²SCAN relaxation of the perfect cell in VASP, with core levels (144 atoms): 748 s on 16 vCPUs (AMD EPYC).", "r²SCAN single point in VASP, and its Bader charges in critic2, 2 runs (144 to 145 atoms): 212 to 243 s each on 16 vCPUs (AMD EPYC, Intel Xeon).", "r²SCAN single points without a core hole and with each, in VASP, from a semilocal warm-up, 3 runs (144 to 145 atoms): 470 to 1,350 s each on 16 vCPUs (AMD EPYC, Intel Xeon).", "HSE06 single point without a core hole, in VASP, from a semilocal warm-up, 2 runs (144 to 145 atoms): 1,276 to 1,283 s each on 16 vCPUs (AMD EPYC, Intel Xeon).", "HSE06 single point with a core hole, in VASP, from a semilocal warm-up, 8 runs (144 to 145 atoms): 953 to 2,378 s each on 16 vCPUs (AMD EPYC, Intel Xeon).", "PBEsol single points without a core hole and with each, in VASP, from a semilocal warm-up, 3 runs (144 to 145 atoms): 459 to 577 s each on 16 vCPUs (AMD EPYC).", "PBEsol single point without a core hole, in VASP, from a semilocal warm-up (144 atoms): 122 s on 16 vCPUs (AMD EPYC)."]}